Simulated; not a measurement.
{"material": "amorphous Si₅₆Li₂₉Y₁₅ oxide", "family": "silicate glasses and oxynitrides", "design": {"base": "Si", "second": "Y", "second_percent": 15, "third": "Li", "third_percent": 29, "fourth": null, "fourth_percent": 0, "nitrogen": 0}, "nominal_atomic_percent": {"Li": 11.65, "O": 59.84, "Si": 22.49, "Y": 6.02}, "method": "One cell of this glass, which learned potentials quenched from the melt and DFT then relaxed. One cell's values scatter about the glass's. Springs kept the hot anions from pairing. So fast a quench leaves more disorder than a real glass has, and the composition may really crystallise or unmix. VASP then calculated the cells in r²SCAN+rVV10 at one k-point, without spin. A cell counts as relaxed if no force is over 0.15 eV/Å. A learned potential proposes how the ions follow a strain or a field, and directions in which it slides are pinned. That can leave one cell's modulus a fifth too high. The moduli are Voigt's averages, an upper bound. Neighbours are counted within 1.32 times the cation's usual distance to its three nearest anions, and their means are over the cations. The mean bond length averages each kind of bond's median. The formation energy is from the elements' crystals and molecules, whose runs had their own cutoff and k-meshes, with no correction. The electrons' responses are plain r²SCAN's. The spectrum is of independent electrons on a finer mesh, with the empty bands raised by HSE06's shift. Tauc's line is fitted where α is 30,000 to 200,000 per cm, and no gap is given where it ends well below the cells' lowest transitions. The index is at 633 nm, from ε∞ in a finite field, with that spectrum's dispersion.", "check_against_measurements": {"summary": "Against measurements on dense films and bulk glasses of oxides and oxynitrides, this method's mean error, and its root-mean-square error in a change, were: density 1% low and 5% (45 cases); Young's modulus 18% low and 21% (29 cases); index 1% high and 3% (34 cases); dielectric constant κ 3% low and 37% (76 cases); Tauc gap 13% low and 23% (31 cases, and 1 with no value). Over amorphous materials of all sorts, they were 1% high and 2% for 50 bond lengths, and 1% high and 13% for 53 coordination numbers. No formation energy or thermal conductivity was compared.", "properties": {"density": {"bar": "met", "least_change_taken_as_resolved": "12%"}, "Young's modulus": {"bar": "missed, with an error in a change of 21% (23% among films), against a bar of 11% and 64% for predicting no change", "least_change_taken_as_resolved": "26%"}, "refractive index": {"bar": "missed, with an error in a change of 4.1% among films, against a bar of 3.5% and 19% for predicting no change", "least_change_taken_as_resolved": "7%"}, "dielectric constant κ": {"bar": "missed, with an error in a change of 37% (45% among films), against a bar of 15% and 90% for predicting no change", "least_change_taken_as_resolved": "57%"}, "Tauc gap": {"bar": "missed, with an error in a change of 23%, against a bar of 9% and 39% for predicting no change", "least_change_taken_as_resolved": "26%"}, "mean bond length": {"bar": "missed, with an error in a change of 2.7% among films, against a bar of 2% and 22% for predicting no change", "least_change_taken_as_resolved": "4%"}, "mean coordination number": {"bar": "missed, with an error in a change of 13% (15% among films), against a bar of 10% and 69% for predicting no change", "least_change_taken_as_resolved": "17%"}}}, "atoms_in_the_cell": {"Li": 12, "O": 61, "Si": 23, "Y": 6}, "density_g_per_cm3": 3.025, "youngs_modulus_gpa": 96.922, "mean_coordination": 4.317, "mean_bond_length_angstrom": 1.871, "formation_energy_ev_per_atom": -3.023, "bulk_modulus_gpa": 64.54, "shear_modulus_gpa": 38.778, "failures": [], "structure_from_the_learned_potential": {"cubic_cell_side_angstrom": 10.74, "positions_angstrom": {"Li": [[3.55, 5.26, 0.322], [10.505, 2.762, 3.531], [5.146, 3.023, 4.559], [7.866, 5.235, 2.931], [1.948, 2.633, 1.6], [3.72, 4.241, 7.808], [6.812, 10.053, 0.291], [0.396, 0.374, 2.398], [5.952, 7.848, 3.415], [7.223, 3.8, 7.297], [0.965, 8.148, 5.048], [7.437, 2.75, 4.398]], "O": [[5.53, 3.982, 8.709], [9.064, 0.282, 8.92], [2.408, 8.724, 6.169], [5.637, 0.864, 0.497], [0.408, 5.043, 2.53], [0.216, 4.021, 5.001], [6.31, 4.154, 3.525], [10.123, 1.387, 1.186], [4.121, 2.086, 7.565], [6.399, 5.958, 1.686], [0.682, 9.834, 0.863], [1.144, 10.46, 8.288], [2.98, 6.088, 6.799], [0.693, 3.844, 0.355], [8.178, 2.319, 10.362], [9.173, 1.978, 4.58], [9.882, 8.043, 5.87], [9.4, 5.943, 4.17], [1.45, 1.931, 3.294], [4.868, 7.884, 1.73], [1.698, 1.746, 6.025], [9.596, 7.356, 9.182], [1.162, 7.656, 8.15], [3.307, 3.406, 4.676], [7.536, 7.485, 0.161], [7.81, 9.613, 1.756], [1.322, 6.417, 4.49], [6.419, 8.593, 6.413], [5.349, 0.2, 6.462], [2.889, 4.156, 9.612], [2.498, 1.683, 0.136], [3.664, 10.151, 2.327], [7.636, 10.646, 5.213], [5.231, 1.445, 3.108], [2.128, 8.042, 2.196], [0.558, 5.279, 8.977], [3.958, 5.153, 2.386], [10.131, 8.056, 2.213], [7.543, 1.801, 2.124], [3.374, 0.68, 4.637], [5.462, 3.34, 1.201], [0.903, 7.212, 0.088], [9.131, 3.673, 1.808], [5.612, 8.683, 10.216], [6.578, 1.395, 8.437], [8.068, 8.089, 3.87], [7.606, 5.529, 9.203], [5.391, 9.711, 4.206], [9.697, 10.219, 3.597], [0.747, 2.683, 8.689], [10.068, 0.227, 6.15], [3.747, 8.145, 8.333], [5.224, 6.754, 4.941], [5.726, 6.311, 7.594], [5.183, 6.16, 10.235], [8.682, 2.73, 7.782], [4.08, 10.632, 8.988], [7.684, 6.432, 5.934], [9.472, 5.708, 0.396], [6.294, 2.672, 6.025], [3.137, 8.916, 0.017]], "Si": [[5.633, 1.709, 7.11], [5.984, 1.834, 1.69], [2.627, 7.571, 7.293], [4.199, 9.138, 9.538], [0.739, 8.317, 1.31], [3.468, 8.742, 1.573], [6.257, 9.947, 5.583], [8.508, 6.507, 10.115], [1.305, 3.92, 9.541], [2.382, 2.074, 4.597], [8.77, 2.188, 1.128], [5.491, 4.687, 2.243], [10.317, 4.625, 1.223], [5.922, 7.271, 0.521], [4.411, 0.109, 3.544], [8.877, 9.037, 2.722], [6.171, 6.986, 6.21], [8.174, 1.642, 8.853], [0.437, 6.833, 9.327], [5.972, 5.47, 8.962], [0.19, 5.361, 4.135], [9.143, 0.397, 4.846], [8.814, 7.196, 5.048]], "Y": [[0.738, 0.769, 10.162], [4.317, 2.072, 9.855], [10.142, 9.446, 7.68], [2.877, 0.097, 7.035], [3.338, 5.609, 4.592], [10.493, 2.521, 6.593]]}}, "structure_relaxed_by_dft": {"cubic_cell_side_angstrom": 10.711, "positions_angstrom": {"Li": [[3.514, 5.282, 0.331], [10.469, 2.756, 3.499], [5.135, 3.006, 4.541], [7.863, 5.217, 2.917], [1.974, 2.65, 1.607], [3.696, 4.244, 7.761], [6.792, 10.029, 0.271], [0.423, 0.365, 2.412], [5.963, 7.822, 3.392], [7.222, 3.83, 7.247], [0.953, 8.167, 5.018], [7.428, 2.734, 4.355]], "O": [[5.525, 3.951, 8.698], [9.038, 0.3, 8.916], [2.412, 8.707, 6.133], [5.625, 0.853, 0.49], [0.432, 5.051, 2.517], [0.232, 4.01, 4.983], [6.289, 4.148, 3.516], [10.096, 1.379, 1.204], [4.1, 2.099, 7.534], [6.389, 5.956, 1.684], [0.679, 9.788, 0.867], [1.137, 10.414, 8.288], [2.98, 6.056, 6.773], [0.686, 3.825, 0.349], [8.15, 2.34, 10.358], [9.155, 1.966, 4.561], [9.843, 8.023, 5.865], [9.373, 5.924, 4.153], [1.449, 1.923, 3.282], [4.857, 7.872, 1.726], [1.69, 1.745, 6.018], [9.576, 7.336, 9.148], [1.174, 7.625, 8.116], [3.305, 3.399, 4.658], [7.526, 7.48, 0.163], [7.768, 9.591, 1.757], [1.318, 6.424, 4.49], [6.4, 8.565, 6.414], [5.334, 0.205, 6.449], [2.887, 4.162, 9.582], [2.495, 1.688, 0.134], [3.615, 10.118, 2.328], [7.621, 10.604, 5.206], [5.197, 1.438, 3.094], [2.116, 7.992, 2.192], [0.543, 5.245, 8.932], [3.936, 5.143, 2.354], [10.08, 8.006, 2.195], [7.518, 1.801, 2.147], [3.361, 0.672, 4.64], [5.452, 3.332, 1.192], [0.906, 7.167, 0.081], [9.119, 3.667, 1.837], [5.604, 8.661, 10.177], [6.56, 1.401, 8.421], [8.027, 8.058, 3.864], [7.584, 5.521, 9.173], [5.374, 9.676, 4.192], [9.679, 10.166, 3.594], [0.758, 2.654, 8.664], [10.048, 0.225, 6.147], [3.75, 8.128, 8.292], [5.208, 6.742, 4.917], [5.69, 6.276, 7.572], [5.163, 6.145, 10.213], [8.666, 2.753, 7.783], [4.071, 10.616, 8.963], [7.659, 6.395, 5.931], [9.442, 5.685, 0.395], [6.292, 2.671, 6.001], [3.128, 8.875, 0.006]], "Si": [[5.616, 1.718, 7.09], [5.965, 1.825, 1.685], [2.629, 7.549, 7.255], [4.191, 9.119, 9.501], [0.728, 8.268, 1.307], [3.447, 8.708, 1.566], [6.236, 9.916, 5.572], [8.489, 6.496, 10.086], [1.305, 3.899, 9.51], [2.375, 2.069, 4.591], [8.745, 2.186, 1.151], [5.475, 4.682, 2.228], [10.298, 4.618, 1.225], [5.912, 7.262, 0.521], [4.386, 0.098, 3.536], [8.839, 9.0, 2.714], [6.146, 6.959, 6.196], [8.147, 1.662, 8.849], [0.443, 6.8, 9.284], [5.948, 5.447, 8.947], [0.2, 5.357, 4.124], [9.127, 0.386, 4.837], [8.783, 7.168, 5.041]], "Y": [[0.733, 0.766, 10.149], [4.313, 2.079, 9.824], [10.098, 9.421, 7.679], [2.862, 0.097, 7.027], [3.329, 5.601, 4.564], [10.465, 2.52, 6.58]]}}, "run_times": ["melt and quench on the learned potential PET-MAD-S 1.6 (with VASP's single points, to correct its pressure), 6 runs (100 to 102 atoms): 3,587 to 6,540 s each on 4 vCPUs (AMD EPYC, Intel Xeon).", "r²SCAN+rVV10 relaxation in VASP, 6 runs (100 to 102 atoms): 221 to 1,115 s each on 16 vCPUs (AMD EPYC, Intel Xeon).", "r²SCAN response to a field in VASP, 4 runs (102 atoms): 1,320 to 1,539 s each on 16 vCPUs (AMD EPYC, Intel Xeon).", "r²SCAN+rVV10 force constants in VASP, 4 runs (102 atoms): 397 to 721 s each on 16 vCPUs (AMD EPYC, Intel Xeon).", "r²SCAN+rVV10 elastic constants in VASP, 6 runs (100 to 102 atoms): 611 to 1,401 s each on 16 vCPUs (AMD EPYC, Intel Xeon).", "HSE06 levels in VASP, 4 runs (102 atoms): 133 to 190 s each on 16 vCPUs (AMD EPYC).", "r²SCAN optical spectrum in VASP, 4 runs (102 atoms): 588 to 1,184 s each on 16 vCPUs (AMD EPYC, Intel Xeon)."]}